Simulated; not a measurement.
{"pair": "Ir–Ir", "atomic_numbers": [77, 77], "series": ["Short-range repulsion between Ir and another atom", "Short-range repulsion between two atoms of one element"], "about": "The energy of two neutral atoms as they're pushed together, over that of the separate atoms in the same method. It sets how an ion scatters and slows in plasma etching, sputtering and implantation. Each value is that of the lowest electronic state found with the nuclei at rest. A real collision can be too fast to stay in that state, and can eject electrons, and in a solid the neighbours change the last few eV.", "method": "All-electron calculations in PySCF, spin-unrestricted, with scalar relativity (spin-free X2C), Gaussian nuclei, density fitting and no spin–orbit coupling. The basis is Dyall's uncontracted all-electron triple-zeta one, to which we added even-tempered diffuse functions, and d and f functions in its gaps. It has no counterpoise correction. Of the functionals, r²SCAN is the main one, and only ωB97M-V has a term for dispersion.", "search": "At each distance r²SCAN searched the spins and the numbers of filled σ, π, δ and φ orbitals, in the like double-zeta basis, with real orbitals and the symmetry C2v. It moved one electron at a time, tried the neighbouring distances' configurations and orbitals, and tried opposite spins on the two atoms. The other methods ranked up to twelve of its configurations within 2 eV of its lowest, in that basis. Its own lowest few and each of theirs were then run in the triple-zeta basis, where each method gives its lowest. They all start from r²SCAN's orbitals, so they can miss a state that it puts higher or lacks, as where Hartree–Fock would part the two spins further, or slide into another of the same symmetry. No solution's stability was tested, so one may be a saddle point, and too high. For each free atom, up to eight within 2 eV were run in every method. A d-block atom was also run from every high-spin filling of its s and d orbitals, and of their hybrids. Under about 100 eV, Hartree–Fock then made a like search of its own for the pair, and gives the lower of its two results. MP2 and CCSD(T) weren't run on that search's states.", "correlated_methods": "CCSD(T) is unrestricted MP2 in the triple-zeta basis, plus the difference between CCSD(T) and MP2 in the double-zeta one, without its highest empty orbitals. For the pair it's the lowest over the configurations that are lowest in r²SCAN, ωB97M-V or MP2. A run with an amplitude over 0.6 has broken down, and isn't counted, for the pair or for an atom. CCSD(T) also needs the same Hartree–Fock determinant in both bases. So under 100 eV it isn't given where a jump in the difference between their MP2 correlation energies suggests otherwise, as at about 0.2% of points. MP2 and CCSD(T) correlate the outer 18 of the 154 electrons, and are given only at distances where a gap still lies between those and the rest. In MP2 tests of four heavy pairs that freeze shallow shells, that raised the repulsion by up to 4% at 20 to 110 eV, and by up to 16% at a few eV.", "formulas": "ZBL, Kr–C and Molière aren't calculations of this pair. They're the general screened Coulomb formulas that simulators of sputtering and implantation use, with the last two on Firsov's screening length, as in SDTrimSP's manual (Mutzke et al., report IPP 2019-02).", "numerical_checks": "A sample of 89 pairs was searched again, about twice as widely. Atoms with open d shells are the hardest to search, and there is one such atom in 39 of those pairs, and two in 14. Of the sample's 1845 distances, the second search was over 0.05 eV lower at 5 (at worst by 0.08 eV, for Mg–La at 2.2 Å, or 4% of its energy of 2.11 eV), and the first at 4 (at worst by 0.12 eV, for Br–Zr at 2 Å, or 7.1% of its energy of -1.67 eV). At 24 test geometries of 12 pairs, a much finer grid, exact integrals on the same density, and dropping fewer nearly dependent functions each moved r²SCAN's repulsion by at most 0.004 eV, and at most 0.7%.", "lab_check": "This sort of pair hasn't been checked against measurements, which we have only for pairs of noble gases. Pairs of noble gases missed our check against 26 curves of 14 pairs, which were fitted to the scattering of fast beams between 1954 and 1974, and mostly come from one review (Leonas, Sov. Phys. Usp. 15, 266 (1973)). At the middles of those curves, from 0.4 to 78 eV, r²SCAN's closest approach is off by a mean 5.4% (the mark was 5%, the signed mean is +3.7% and the worst 13%), CCSD(T)'s by 5.4% and the ZBL formula's by 9.7%. In its changes between pairs, of a mean 0.61 Å, r²SCAN is off by 21% (the mark was a third), with the right sign in 219 of the 222 over 0.1 Å.", "doubts": ["All the methods lack spin–orbit coupling, which is strong in Ir. In rough tests of six pairs with W, Pt, Pb or Bi (smeared r²SCAN without spin, in the double-zeta basis), it raised the repulsion by 8 to 48% at 2 to 5 eV, and moved it by up to 5% near 35 eV, and by at most 0.6% over 200 eV. So the last few eV are probably too low, and the free atom's spin needn't be the real one's.", "Some of these results are doubtful; see the notes after them."], "free_atoms_in_r²SCAN": {"Ir": {"spin": 3, "highest_filled_level_eV": -5.71}}, "energies_eV": [{"distance_Å": 0.45, "r²SCAN": 7773.1, "LDA": 7753.2, "PBE0": 7767.1, "ωB97M-V": 7771.1, "Hartree–Fock": 7778.0, "MP2": 7770.8, "CCSD(T)": 7772.6, "ZBL": 9073.4, "Kr–C": 7414.1, "Molière": 9528.9}, {"distance_Å": 0.5, "r²SCAN": 5429.5, "LDA": 5413.4, "PBE0": 5424.9, "ωB97M-V": 5428.0, "Hartree–Fock": 5432.3, "MP2": 5428.9, "CCSD(T)": 5429.9, "ZBL": 6494.2, "Kr–C": 5218.6, "Molière": 6893.5}, {"distance_Å": 0.6, "r²SCAN": 2766.0, "LDA": 2755.1, "PBE0": 2763.3, "ωB97M-V": 2765.5, "Hartree–Fock": 2766.4, "ZBL": 3507.7, "Kr–C": 2727.9, "Molière": 3721.3}, {"distance_Å": 0.7, "r²SCAN": 1522.2, "LDA": 1514.2, "PBE0": 1520.6, "ωB97M-V": 1522.3, "Hartree–Fock": 1524.0, "ZBL": 1998.0, "Kr–C": 1502.8, "Molière": 2068.9}, {"distance_Å": 0.8, "r²SCAN": 872.8, "LDA": 866.4, "PBE0": 871.8, "ωB97M-V": 872.9, "Hartree–Fock": 875.5, "ZBL": 1184.7, "Kr–C": 858.7, "Molière": 1174.6}, {"distance_Å": 0.9, "r²SCAN": 513.4, "LDA": 508.3, "PBE0": 512.8, "ωB97M-V": 513.7, "Hartree–Fock": 516.4, "ZBL": 725.7, "Kr–C": 503.4, "Molière": 677.5}, {"distance_Å": 1.0, "r²SCAN": 307.7, "LDA": 303.3, "PBE0": 307.3, "ωB97M-V": 308.0, "Hartree–Fock": 311.0, "MP2": 308.2, "CCSD(T)": 309.2, "ZBL": 457.0, "Kr–C": 300.7, "Molière": 395.7}, {"distance_Å": 1.1, "r²SCAN": 185.9, "LDA": 181.9, "PBE0": 185.5, "ωB97M-V": 186.1, "Hartree–Fock": 189.5, "MP2": 186.0, "CCSD(T)": 187.2, "ZBL": 295.0, "Kr–C": 182.1, "Molière": 233.4}, {"distance_Å": 1.2, "r²SCAN": 111.8, "LDA": 108.0, "PBE0": 111.6, "ωB97M-V": 112.1, "Hartree–Fock": 116.1, "MP2": 111.7, "CCSD(T)": 112.8, "ZBL": 194.7, "Kr–C": 111.4, "Molière": 138.8}, {"distance_Å": 1.3, "r²SCAN": 66.3, "LDA": 62.67, "PBE0": 66.22, "ωB97M-V": 66.66, "Hartree–Fock": 71.31, "MP2": 65.77, "CCSD(T)": 67.13, "ZBL": 131.1, "Kr–C": 68.75, "Molière": 83.17}, {"distance_Å": 1.4, "r²SCAN": 38.32, "LDA": 34.82, "PBE0": 38.38, "ωB97M-V": 38.85, "Hartree–Fock": 43.97, "MP2": 37.38, "CCSD(T)": 39.06, "ZBL": 89.84, "Kr–C": 42.71, "Molière": 50.12}, {"distance_Å": 1.5, "r²SCAN": 21.14, "LDA": 17.77, "PBE0": 21.34, "ωB97M-V": 21.85, "Hartree–Fock": 27.4, "MP2": 19.79, "CCSD(T)": 21.82, "ZBL": 62.57, "Kr–C": 26.68, "Molière": 30.35}, {"distance_Å": 1.6, "r²SCAN": 10.66, "LDA": 7.41, "PBE0": 10.98, "ωB97M-V": 11.55, "Hartree–Fock": 17.31, "MP2": 8.905, "CCSD(T)": 11.29, "ZBL": 44.2, "Kr–C": 16.75, "Molière": 18.47}, {"distance_Å": 1.8, "r²SCAN": 0.442, "LDA": -2.317, "PBE0": 0.948, "ωB97M-V": 1.65, "Hartree–Fock": 7.056, "MP2": -1.447, "CCSD(T)": 1.183, "ZBL": 22.85, "Kr–C": 6.677, "Molière": 6.912}, {"distance_Å": 2.0, "r²SCAN": -3.429, "LDA": -5.601, "PBE0": -2.619, "ωB97M-V": -1.747, "Hartree–Fock": 1.965, "MP2": -4.605, "CCSD(T)": -2.332, "ZBL": 12.26, "Kr–C": 2.696, "Molière": 2.62}, {"distance_Å": 2.2, "r²SCAN": -4.129, "LDA": -6.262, "PBE0": -3.351, "ωB97M-V": -2.462, "Hartree–Fock": 0.236, "MP2": -5.663, "CCSD(T)": -3.204, "ZBL": 6.763, "Kr–C": 1.1, "Molière": 1.003}], "closest_approach": {"about": "The turning point of a head-on collision with that energy in the centre-of-mass frame, by interpolating each method's energies.", "values": [{"energy_eV": 1, "distance_Å": {"r²SCAN": 1.782, "LDA": 1.706, "PBE0": 1.798, "ωB97M-V": 1.825, "Hartree–Fock": 2.076, "MP2": 1.727, "CCSD(T)": 1.807, "ZBL": 2.883, "Kr–C": 2.221, "Molière": 2.201}, "formulas'_errors_in_%_of_r²SCAN's_distance": {"ZBL": 61.8, "Kr–C": 24.7, "Molière": 23.5}, "of_the_methods_but_Hartree–Fock": {"spread_in_%_of_r²SCAN's_distance": 6.7, "against_ZBL": "all stop the atoms closer together"}}, {"energy_eV": 3, "distance_Å": {"r²SCAN": 1.728, "LDA": 1.667, "PBE0": 1.738, "ωB97M-V": 1.756, "Hartree–Fock": 1.942, "MP2": 1.686, "CCSD(T)": 1.744, "ZBL": 2.484, "Kr–C": 1.976, "Molière": 1.972}, "formulas'_errors_in_%_of_r²SCAN's_distance": {"ZBL": 43.7, "Kr–C": 14.4, "Molière": 14.1}, "of_the_methods_but_Hartree–Fock": {"spread_in_%_of_r²SCAN's_distance": 5.2, "against_ZBL": "all stop the atoms closer together"}}, {"energy_eV": 10, "distance_Å": {"r²SCAN": 1.608, "LDA": 1.569, "PBE0": 1.613, "ωB97M-V": 1.621, "Hartree–Fock": 1.727, "MP2": 1.587, "CCSD(T)": 1.617, "ZBL": 2.068, "Kr–C": 1.712, "Molière": 1.725}, "formulas'_errors_in_%_of_r²SCAN's_distance": {"ZBL": 28.6, "Kr–C": 6.4, "Molière": 7.2}, "of_the_methods_but_Hartree–Fock": {"spread_in_%_of_r²SCAN's_distance": 3.2, "against_ZBL": "all stop the atoms closer together"}}, {"energy_eV": 30, "distance_Å": {"r²SCAN": 1.442, "LDA": 1.424, "PBE0": 1.443, "ωB97M-V": 1.446, "Hartree–Fock": 1.481, "MP2": 1.436, "CCSD(T)": 1.446, "ZBL": 1.716, "Kr–C": 1.475, "Molière": 1.502}, "formulas'_errors_in_%_of_r²SCAN's_distance": {"ZBL": 19.0, "Kr–C": 2.3, "Molière": 4.2}, "of_the_methods_but_Hartree–Fock": {"spread_in_%_of_r²SCAN's_distance": 1.6, "against_ZBL": "all stop the atoms closer together"}}, {"energy_eV": 100, "distance_Å": {"r²SCAN": 1.222, "LDA": 1.215, "PBE0": 1.221, "ωB97M-V": 1.222, "Hartree–Fock": 1.231, "MP2": 1.221, "CCSD(T)": 1.223, "ZBL": 1.371, "Kr–C": 1.222, "Molière": 1.264}, "formulas'_errors_in_%_of_r²SCAN's_distance": {"ZBL": 12.2, "Kr–C": 0.0, "Molière": 3.5}, "of_the_methods_but_Hartree–Fock": {"spread_in_%_of_r²SCAN's_distance": 0.7, "against_ZBL": "all stop the atoms closer together"}}, {"energy_eV": 300, "distance_Å": {"r²SCAN": 1.005, "LDA": 1.002, "PBE0": 1.005, "ωB97M-V": 1.005, "Hartree–Fock": 1.007, "MP2": 1.006, "CCSD(T)": 1.006, "ZBL": 1.096, "Kr–C": 1.0, "Molière": 1.052}, "formulas'_errors_in_%_of_r²SCAN's_distance": {"ZBL": 9.1, "Kr–C": -0.5, "Molière": 4.7}, "of_the_methods_but_Hartree–Fock": {"spread_in_%_of_r²SCAN's_distance": 0.4, "against_ZBL": "all stop the atoms closer together"}}, {"energy_eV": 1000, "distance_Å": {"r²SCAN": 0.775, "LDA": 0.774, "PBE0": 0.775, "ωB97M-V": 0.775, "Hartree–Fock": 0.775, "ZBL": 0.834, "Kr–C": 0.772, "Molière": 0.829}, "formulas'_errors_in_%_of_r²SCAN's_distance": {"ZBL": 7.6, "Kr–C": -0.4, "Molière": 7.0}, "of_the_methods_but_Hartree–Fock": {"spread_in_%_of_r²SCAN's_distance": 0.2, "against_ZBL": "all stop the atoms closer together"}}, {"energy_eV": 3000, "distance_Å": {"r²SCAN": 0.587, "LDA": 0.587, "PBE0": 0.587, "ωB97M-V": 0.587, "Hartree–Fock": 0.587, "ZBL": 0.627, "Kr–C": 0.585, "Molière": 0.636}, "formulas'_errors_in_%_of_r²SCAN's_distance": {"ZBL": 6.8, "Kr–C": -0.4, "Molière": 8.3}, "of_the_methods_but_Hartree–Fock": {"spread_in_%_of_r²SCAN's_distance": 0.1, "against_ZBL": "all stop the atoms closer together"}}]}, "momentum_transfer_cross_section": {"about": "The classical scattering integral of 1 − cos θ over the impact area, at that energy in the centre-of-mass frame, by our own quadrature. A calculated curve counts only where it's positive, so the pair's attraction is left out. The nuclear stopping is the energy that the moving atom loses to one at rest, integrated over the impact area, and so is that area times half its loss in a head-on collision. It's for the elements' mean masses, and leaves out electronic stopping.", "values": [{"energy_eV": 100, "area_Å²": {"r²SCAN": 5.24, "LDA": 5.17, "PBE0": 5.24, "ωB97M-V": 5.24, "Hartree–Fock": 5.32, "MP2": 5.24, "CCSD(T)": 5.26, "ZBL": 6.73, "Kr–C": 5.24, "Molière": 5.54}, "formulas'_errors_in_%_of_r²SCAN's_area": {"ZBL": 28.5, "Kr–C": -0.1, "Molière": 5.7}, "nuclear_stopping": {"Ir on Ir": {"energy_in_the_laboratory_eV": 200, "eV_Å²": {"r²SCAN": 524.0, "ZBL": 673.0}}}}, {"energy_eV": 300, "area_Å²": {"r²SCAN": 3.64, "LDA": 3.62, "PBE0": 3.64, "ωB97M-V": 3.64, "Hartree–Fock": 3.64, "MP2": 3.65, "CCSD(T)": 3.65, "ZBL": 4.36, "Kr–C": 3.59, "Molière": 3.92}, "formulas'_errors_in_%_of_r²SCAN's_area": {"ZBL": 19.8, "Kr–C": -1.5, "Molière": 7.5}, "nuclear_stopping": {"Ir on Ir": {"energy_in_the_laboratory_eV": 600, "eV_Å²": {"r²SCAN": 1090.0, "ZBL": 1310.0}}}}, {"energy_eV": 1000, "area_Å²": {"r²SCAN": 2.23, "LDA": 2.22, "PBE0": 2.23, "ωB97M-V": 2.23, "Hartree–Fock": 2.23, "ZBL": 2.58, "Kr–C": 2.2, "Molière": 2.5}, "formulas'_errors_in_%_of_r²SCAN's_area": {"ZBL": 15.8, "Kr–C": -1.2, "Molière": 12.3}, "nuclear_stopping": {"Ir on Ir": {"energy_in_the_laboratory_eV": 2000, "eV_Å²": {"r²SCAN": 2230.0, "ZBL": 2580.0}}}}, {"energy_eV": 3000, "area_Å²": {"r²SCAN": 1.32, "LDA": 1.31, "PBE0": 1.32, "ωB97M-V": 1.32, "Hartree–Fock": 1.32, "ZBL": 1.51, "Kr–C": 1.31, "Molière": 1.53}, "formulas'_errors_in_%_of_r²SCAN's_area": {"ZBL": 14.4, "Kr–C": -0.8, "Molière": 16.5}, "nuclear_stopping": {"Ir on Ir": {"energy_in_the_laboratory_eV": 6000, "eV_Å²": {"r²SCAN": 3950.0, "ZBL": 4520.0}}}}]}, "electronic_states": {"about": "In r²SCAN. The screening is the energy as a share of the bare nuclei's repulsion. The spin is the excess of electrons with one spin over those with the other, or 2S. Where S² is well over S(S + 1), the determinant mixes several spin states, and its spin needn't be the true ground state's. Other methods' spins are given where their lowest configuration's differs. A dipole is positive if the second atom's end is. The next configuration's energy is over the lowest's, and is given only where one that was run lies within 1 eV. It has to differ in its numbers of σ, π, δ or φ electrons, or of doubly filled orbitals.", "values": [{"distance_Å": 0.45, "screening": 0.041, "electrons": "50 σ, 64 π, 32 δ, 8 φ", "spin": 0, "S²": 0.0, "highest_filled_level_eV": -4.6, "starts_tried": 12}, {"distance_Å": 0.5, "screening": 0.0318, "electrons": "51 σ, 64 π, 31 δ, 8 φ", "spin": 2, "S²": 2.0, "highest_filled_level_eV": -3.43, "next_configuration_eV": 0.27, "starts_tried": 21}, {"distance_Å": 0.6, "screening": 0.0194, "electrons": "51 σ, 64 π, 31 δ, 8 φ", "spin": 2, "S²": 2.0, "highest_filled_level_eV": -4.04, "spin_in_other_methods": {"Hartree–Fock": 4}, "next_configuration_eV": 0.35, "starts_tried": 31}, {"distance_Å": 0.7, "screening": 0.0125, "electrons": "52 σ, 63 π, 31 δ, 8 φ", "spin": 4, "S²": 6.01, "highest_filled_level_eV": -4.68, "next_configuration_eV": 0.14, "starts_tried": 28}, {"distance_Å": 0.8, "screening": 0.00818, "electrons": "53 σ, 62 π, 31 δ, 8 φ", "spin": 4, "S²": 6.01, "highest_filled_level_eV": -5.29, "next_configuration_eV": 0.41, "starts_tried": 31}, {"distance_Å": 0.9, "screening": 0.00541, "electrons": "53 σ, 62 π, 31 δ, 8 φ", "spin": 4, "S²": 6.01, "highest_filled_level_eV": -5.3, "spin_in_other_methods": {"LDA": 2}, "next_configuration_eV": 0.01, "starts_tried": 23}, {"distance_Å": 1.0, "screening": 0.0036, "electrons": "52 σ, 62 π, 32 δ, 8 φ", "spin": 2, "S²": 2.49, "highest_filled_level_eV": -4.79, "spin_in_other_methods": {"Hartree–Fock": 4}, "next_configuration_eV": 0.06, "starts_tried": 20}, {"distance_Å": 1.1, "screening": 0.00239, "electrons": "53 σ, 61 π, 32 δ, 8 φ", "spin": 2, "S²": 2.01, "highest_filled_level_eV": -4.52, "next_configuration_eV": 0.19, "starts_tried": 19}, {"distance_Å": 1.2, "screening": 0.00157, "electrons": "54 σ, 60 π, 32 δ, 8 φ", "spin": 0, "S²": 0.0, "highest_filled_level_eV": -4.36, "spin_in_other_methods": {"Hartree–Fock": 2}, "next_configuration_eV": 0.26, "starts_tried": 30}, {"distance_Å": 1.3, "screening": 0.00101, "electrons": "54 σ, 60 π, 32 δ, 8 φ", "spin": 0, "S²": 0.0, "highest_filled_level_eV": -4.41, "next_configuration_eV": 0.71, "starts_tried": 23}, {"distance_Å": 1.4, "screening": 0.000628, "electrons": "54 σ, 60 π, 32 δ, 8 φ", "spin": 0, "S²": 0.0, "highest_filled_level_eV": -4.48, "starts_tried": 22}, {"distance_Å": 1.5, "screening": 0.000371, "electrons": "54 σ, 60 π, 32 δ, 8 φ", "spin": 0, "S²": 0.0, "highest_filled_level_eV": -4.56, "next_configuration_eV": 0.85, "starts_tried": 26}, {"distance_Å": 1.6, "screening": 0.0002, "electrons": "54 σ, 60 π, 32 δ, 8 φ", "spin": 0, "S²": 0.0, "highest_filled_level_eV": -4.64, "spin_in_other_methods": {"Hartree–Fock": 2}, "next_configuration_eV": 0.4, "starts_tried": 34}, {"distance_Å": 1.8, "screening": 9.31e-06, "electrons": "53 σ, 61 π, 32 δ, 8 φ", "spin": 2, "S²": 2.02, "highest_filled_level_eV": -4.64, "spin_in_other_methods": {"LDA": 0, "Hartree–Fock": 4, "MP2": 0, "CCSD(T)": 0}, "next_configuration_eV": 0.02, "starts_tried": 42}, {"distance_Å": 2.0, "screening": -8.03e-05, "electrons": "53 σ, 62 π, 31 δ, 8 φ", "spin": 4, "S²": 6.04, "highest_filled_level_eV": -4.83, "spin_in_other_methods": {"Hartree–Fock": 6}, "next_configuration_eV": 0.41, "starts_tried": 40}, {"distance_Å": 2.2, "screening": -0.000106, "electrons": "53 σ, 62 π, 31 δ, 8 φ", "spin": 4, "S²": 6.05, "highest_filled_level_eV": -4.78, "spin_in_other_methods": {"Hartree–Fock": 6}, "next_configuration_eV": 0.22, "starts_tried": 52}]}, "convergence_with_the_basis": [{"distance_Å": 0.6, "r²SCAN_eV": {"double_zeta": 2798.8, "triple_zeta": 2766.0, "quadruple_zeta": 2758.6}, "triple_over_quadruple_in_%": 0.3}, {"distance_Å": 1.0, "r²SCAN_eV": {"double_zeta": 313.5, "triple_zeta": 307.7, "quadruple_zeta": 303.7}, "triple_over_quadruple_in_%": 1.3}, {"distance_Å": 1.4, "r²SCAN_eV": {"double_zeta": 40.05, "triple_zeta": 38.32, "quadruple_zeta": 37.84}, "triple_over_quadruple_in_%": 1.3}, {"distance_Å": 1.6, "r²SCAN_eV": {"double_zeta": 11.51, "triple_zeta": 10.66, "quadruple_zeta": 10.49}, "triple_over_quadruple_in_%": 1.6}], "against_VASP": {"about": "How close VASP's PAW files can come. These are other runs than those above: r²SCAN without spin and with Fermi smearing of 0.3 eV, for the pair and its atoms, so that both codes treat spin and occupations alike. The values are free energies. VASP had its PBE-made files, a cubic box of 11 Å and the stated cutoff. Its error is against PySCF with all electrons, and includes those of its frozen cores, its overlapping spheres, its cutoff and its box, and that of PySCF's basis. The box's reached 3.5% in tests with Cs, at 3 eV. VASP's error is given as a percentage only where the all-electron repulsion is over 3 eV. A null is a run that didn't converge or finish, as VASP's may not where its spheres overlap far.", "values": [{"distance_Å": 1.2, "all_electrons_eV": 110.2, "VASP_eV": {"Ir at 400 eV": 48.3, "Ir_sv_GW at 900 eV": 125.9}, "error_in_%": {"Ir at 400 eV": -56.2, "Ir_sv_GW at 900 eV": 14.2}}, {"distance_Å": 1.3, "all_electrons_eV": 64.85, "VASP_eV": {"Ir at 400 eV": 29.94, "Ir_sv_GW at 900 eV": 73.6}, "error_in_%": {"Ir at 400 eV": -53.8, "Ir_sv_GW at 900 eV": 13.5}}, {"distance_Å": 1.4, "all_electrons_eV": 36.92, "VASP_eV": {"Ir at 400 eV": 18.07, "Ir_sv_GW at 900 eV": 41.1}, "error_in_%": {"Ir at 400 eV": -51.0, "Ir_sv_GW at 900 eV": 11.3}}, {"distance_Å": 1.5, "all_electrons_eV": 19.71, "VASP_eV": {"Ir at 400 eV": 10.22, "Ir_sv_GW at 900 eV": 21.48}, "error_in_%": {"Ir at 400 eV": -48.2, "Ir_sv_GW at 900 eV": 9.0}}, {"distance_Å": 1.6, "all_electrons_eV": 9.117, "VASP_eV": {"Ir at 400 eV": 4.758, "Ir_sv_GW at 900 eV": 9.809}, "error_in_%": {"Ir at 400 eV": -47.8, "Ir_sv_GW at 900 eV": 7.6}}, {"distance_Å": 1.8, "all_electrons_eV": -1.27, "VASP_eV": {"Ir at 400 eV": -1.914, "Ir_sv_GW at 900 eV": -1.165}}, {"distance_Å": 2.0, "all_electrons_eV": -4.747, "VASP_eV": {"Ir at 400 eV": -4.736, "Ir_sv_GW at 900 eV": -4.71}}, {"distance_Å": 2.2, "all_electrons_eV": -5.37, "VASP_eV": {"Ir at 400 eV": -5.279, "Ir_sv_GW at 900 eV": -5.343}}, {"distance_Å": 2.4, "all_electrons_eV": -4.877, "VASP_eV": {"Ir at 400 eV": -4.799, "Ir_sv_GW at 900 eV": -4.85}}]}, "notes_on_the_results": {"doubts": ["At 2, 2.2 Å a coupled-cluster amplitude is over 0.25, so one determinant describes the pair poorly, and MP2 and CCSD(T) are less sure there.", "At 1.6, 1.8, 2, 2.2 Å MP2 is over 1.5 eV and over 10% from CCSD(T), so its second order isn't enough there."]}, "run_times": ["a free atom's levels in PySCF, in r²SCAN and then Hartree–Fock, to choose its frozen core (1 atoms): 10 s on 16 vCPUs (AMD EPYC).", "all-electron runs of a free atom in PySCF: a search of its configurations in r²SCAN, and then LDA, PBE0, ωB97M-V, Hartree–Fock, MP2 and CCSD(T) (1 atoms): 340 s on 16 vCPUs (AMD EPYC).", "all-electron runs of the pair at each distance in PySCF: a search of its configurations in r²SCAN, and then LDA, PBE0, ωB97M-V, Hartree–Fock, MP2 and CCSD(T) (2 atoms): 34,281 s on 32 vCPUs (Intel Xeon).", "a search of the pair's configurations, in all-electron Hartree–Fock in PySCF (2 atoms): 10,016 s on 32 vCPUs (AMD EPYC).", "all-electron runs of a free atom in PySCF, from each high-spin filling of its s and d orbitals: r²SCAN, LDA, PBE0, ωB97M-V, Hartree–Fock, MP2 and CCSD(T) (1 atoms): 779 s on 16 vCPUs (AMD EPYC).", "all-electron r²SCAN single points without spin in PySCF, of the pair and its atoms (2 atoms): 564 s on 16 vCPUs (Intel Xeon)."]}